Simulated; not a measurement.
{"formula": "HfFePt2", "space_group": "I4/mmm", "property": "electric field gradients and quadrupole couplings", "method": {"name": "r²SCAN", "program": "dft", "known_error": "These runs use the DFT code's usual PAW data, as the ground state did."}, "notes": ["The gradients are for atoms at rest. Vzz is the tensor's principal value of largest size. A coupling is the size of eQVzz/h, for the isotope's tabulated quadrupole moment Q (Stone, IAEA, INDC(NDS)-0833, 2021).", "Spin–orbit coupling is left out, which can move the gradients at and beside Hf and Pt. In our tests it moved some heavy elements' by next to nothing, and Bi's in Bi₂Se₃ by over half.", "We haven't compared a gradient at Pt with measurement, so the known error doesn't cover it.", "The gradients are those of the magnetic state, whose order, uneven filling of the orbitals or slight distortion can give a site a gradient or an asymmetry that the structure's symmetry forbids. Where it makes a site's atoms differ, the largest is given. An NQR line leaves out the hyperfine field of that order, which would split it.", "The remaining notes are on the crystal's structure and ground state.", "r²SCAN puts the magnetic metals Cr, Fe and Co too low in energy beside many of their compounds, so one that has been made can seem unstable, most of all where that element is among its competing phases.", "r²SCAN can give a metal moments that are too large, or that the real one lacks, and can choose the wrong order."], "caution": "Some of these results are doubtful; see the notes after them.", "values": {"sites": {"Hf": {"Vzz_1e21_V_per_m2": -5.18, "asymmetry": 0.0, "isotope": "177Hf", "quadrupole_coupling_size_MHz": 422, "highest_NQR_line_MHz": 90.5}, "Fe": {"Vzz_1e21_V_per_m2": 7.68, "asymmetry": 0.0}, "Pt": {"Vzz_1e21_V_per_m2": 1.92, "asymmetry": 0.0, "Vzz_axis": "along c"}}}, "structure": {"cell": {"a": 3.977, "c": 7.902}, "sites": [["Hf", "2a", 0, 0, 0], ["Fe", "2b", 0, 0, 0.5], ["Pt", "4d", 0, 0.5, 0.25]], "relaxed_in": "r²SCAN", "starting_structure": "a calculated one from the Alexandria database"}, "ground_state": {"method": "r²SCAN", "program": "dft", "energy_above_hull_meV_per_atom": 52, "magnetic_order": "ferromagnetic"}, "notes_on_the_results": {"notes": ["By Löwdin's projections in the DFT code, Pt's d orbitals hold 8.94 electrons, and dxy + dx²−y² − (dxz + dyz)/2 − dz² is −0.01, with z along the axis of Vzz. These counts move charge from anions to cations, so they compare only between sites with like neighbours, and to about 0.03 electron. A positive imbalance makes Vzz more positive, but uneven p orbitals, which aren't counted, often outweigh it.", "The gradient at Pt is what is left of large parts that cancel.", "At Hf and Fe, a coarser mesh of k-points may change the gradient by up to a quarter, or by 0.04 × 10²¹ V/m² where it is small."]}, "run_times": {"this_property": ["r²SCAN single point with electric field gradients (4 atoms, 16,000 k-points, spin-polarised): 55 s on 16 vCPUs (Intel Xeon).", "r²SCAN single point with electric field gradients on a coarser k-mesh as a check (4 atoms, 6,615 k-points, spin-polarised): 3.6 min on 4 vCPUs (Intel Xeon).", "r²SCAN single point (4 atoms, 3,456 k-points, spin-polarised): 2.3 min on 4 vCPUs (Intel Xeon).", "Together these used 38 vCPU-minutes."]}}